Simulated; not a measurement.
{"formula": "CoMn2N2", "space_group": "I4/mmm", "property": "band gap", "method": {"name": "HSE06, without phonons or spin–orbit coupling", "program": "dft", "known_error": "In our tests HSE06 left no gap in two magnets that are measured to have one of about 1 eV or more."}, "notes": ["The calculation keeps the crystal's symmetry, so it could miss a gap that needs orbitals or charges to order, or atoms to pair.", "The remaining notes are on the crystal's structure and ground state.", "r²SCAN can give a metal moments that are too large, or that the real one lacks, and can choose the wrong order.", "r²SCAN's large moments on Mn made several metals' volumes over 5% too large in our tests.", "r²SCAN puts the magnetic metals Cr, Fe and Co too low in energy beside many of their compounds, so this crystal's energy above the hull may be too high."], "caution": "Some of these results are doubtful; see the notes after them.", "values": {"band_gap_eV": 0.0}, "structure": {"cell": {"a": 2.939, "c": 11.568}, "sites": [["Co", "2a", 0, 0, 0], ["Mn", "4e", 0, 0, 0.3413], ["N", "4e", 0, 0, 0.1574]], "relaxed_in": "r²SCAN", "starting_structure": "a calculated one from the Alexandria database"}, "ground_state": {"method": "r²SCAN", "program": "dft", "energy_above_hull_meV_per_atom": 77, "band_gap_eV": 0.0, "magnetic_order": "antiferromagnetic", "kind_of_order_is_decided_in_this_method": false}, "notes_on_the_results": {"notes": ["HSE06's state is the lower of two that were found with the d or f orbitals filled differently, by 12 meV per atom.", "The remaining notes are on the crystal's structure and ground state.", "Learned potentials relaxed some other structures of this formula and put them higher, and DFT didn't calculate them, so one may still be lower.", "The magnetic order is undecided, since the lowest states are too close to rank with confidence."]}, "run_times": {"this_property": ["HSE06 single point with band energies (10 atoms, 243 k-points, bands at 10 k-points, spin-polarised): 6.1 min on 16 vCPUs (AMD EPYC).", "PBEsol+U single point (10 atoms, 36 k-points, spin-polarised): 5 s on 4 vCPUs (Intel Xeon).", "PBEsol+U search for the lowest filling of the orbitals (10 atoms, 36 k-points, spin-polarised, light settings): 63 s on 4 vCPUs (Intel Xeon).", "PBEsol+U single point (10 atoms, 36 k-points, spin-polarised): 4 s on 4 vCPUs (AMD EPYC).", "HSE06 single point with band energies (10 atoms, 243 k-points, bands at 10 k-points, spin-polarised): 61 s on 16 vCPUs (AMD EPYC).", "Together these used 2.0 vCPU-hours."]}}